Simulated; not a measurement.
{"formula": "Y2CuAu4Ga3", "space_group": "P-4m2", "property": "Bader charges", "method": {"name": "r²SCAN, with Bader's analysis of the density", "program": "our DFT code", "known_error": "In our tests on over 100 crystals, our DFT code's and VASP's mean charges of an element differed by 0.01 e in the median, and by about 0.3 e at most, in perchlorates, where our DFT code's match a calculation with all the electrons."}, "notes": ["Sites are numbered by element in the order of the structure's list, and are given only where an element's atoms differ by 0.05 e or more.", "A Bader charge is not an oxidation state: in a salt it's usually smaller, and in an alloy it also counts how the atoms share the space.", "Our own script averages the atoms' charges, and gives any maximum of the density on a bond between two like atoms of a non-metal or metalloid to those atoms.", "Electrons between the atoms, as in an electride, count as an atom's unless the density has a maximum there.", "The values leave out spin–orbit coupling."], "values": {"mean_charges_e": {"Y": 1.83, "Cu": 0.02, "Au": -1.16, "Ga": 0.32}, "charges_of_unlike_sites_e": {"Au1": -0.93, "Au2": -0.93, "Au3": -1.38}, "mean_basin_volumes_Å3": {"Y": 16.6, "Cu": 14.4, "Au": 24.9, "Ga": 15.3}}, "structure": {"cell": {"a": 4.282, "c": 10.529}, "sites": [["Y", "2g", 0, 0.5, 0.2438], ["Cu", "1a", 0, 0, 0], ["Au", "1c", 0.5, 0.5, 0.5], ["Au", "1d", 0, 0, 0.5], ["Au", "2g", 0, 0.5, 0.868], ["Ga", "1b", 0.5, 0.5, 0], ["Ga", "2g", 0, 0.5, 0.6358]], "relaxed_in": "r²SCAN", "starting_structure": "a calculated one from the Alexandria database"}, "ground_state": {"method": "r²SCAN", "program": "our DFT code", "energy_above_hull_meV_per_atom": 54, "magnetic_order": "none"}, "run_times": {"this_property": ["Our DFT code, r²SCAN single point with Bader charges (10 atoms, 432 k-points): 65 s on 4 vCPUs (Intel Xeon)."]}}